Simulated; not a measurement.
{"formula": "NiP", "space_group": "Pbca", "property": "relaxed structure and formation energy", "method": {"name": "r²SCAN", "program": "dft", "known_error": "On compounds other than oxides and halides in our tests, it missed measured formation enthalpies by 0.06 eV per atom and volumes by 1.6% on average. Its competing phases and elements may have used one too. Put on one zero, their energies agreed within 0.13 meV per atom in nine of ten, but about one magnetic run in fifty ended in another state."}, "notes": ["A learned potential took the relaxation's first steps, and DFT finished it. No distortion of lower symmetry was looked for, except any that an order of spins or orbitals brings, so the crystal may be unstable against one.", "The hull is built from a list of measured and predicted phases of these elements, in the same method. Most of those were relaxed by a learned potential and then loosely by DFT, which in a few left the potential's cell as it was.", "In our tests the cohesive energies of 22 transition metals missed by 0.4 eV per atom on average, and a compound carries its elements' errors in proportion.", "The states at the Fermi level are averaged over about 0.1 eV.", "The formation energy is relative to ferromagnetic fcc Ni and black P (measured enthalpies usually start from red P or else from white P, which lies higher)."], "values": {"formation_energy_eV_per_atom": -0.47, "energy_above_hull_meV_per_atom": 17, "cohesive_energy_eV_per_atom": 4.49, "band_gap_eV": 0.0, "states_at_fermi_level_per_eV_per_atom": 0.29, "unenhanced_sommerfeld_coefficient_mJ_per_K2_per_mol_of_atoms": 0.69, "density_g_per_cm3": 5.96, "volume_Å3_per_atom": 12.5, "magnetic_order": "none", "dimensions_of_bonding": 3, "is_polar": false, "nearest_neighbours_Å": {"Ni–P": 2.23}, "neighbours": {"Ni": "6 P (5 at 2.23 to 2.31 and 1 at 2.97 Å) and 3 Ni (2 at 2.52 and 1 at 2.72 Å) [1 more P at 3.53 Å]", "P": "6 Ni (5 at 2.23 to 2.31 and 1 at 2.97 Å) and 1 P at 2.39 Å"}, "lowest_mixture_of_other_formulas": [{"formula": "Ni5P4", "space_group": "P6_3mc", "share_of_atoms": 0.75, "formation_energy_eV_per_atom": -0.504, "structure_is_from": "the Materials Project"}, {"formula": "NiP2", "space_group": "Pnnm", "share_of_atoms": 0.25, "formation_energy_eV_per_atom": -0.436, "structure_is_by_analogy": true}], "energy_above_that_mixture_meV_per_atom": 17}, "measured": ["Measured at an unlisted temperature: a = 4.881 Å, b = 6.890 Å and c = 6.050 Å (Arkiv foer Kemi 23, 335, 1965; COD 1537574). The relaxed volume is 1.7% smaller. In the measured cell, the relaxed fractional coordinates put every atom within 0.03 Å of its measured place.", "Measured: volume 12.72 Å³/atom (diffraction)."], "structure": {"cell": {"a": 4.851, "b": 6.873, "c": 5.997}, "sites": [["Ni", "8c", 0.0151, 0.1021, 0.1935], ["P", "8c", 0.1743, 0.1124, 0.5567]], "relaxed_in": "r²SCAN", "before_relaxation": {"source": "a measured one from the Crystallography Open Database", "space_group": "Pbca", "cell": {"a": 4.881, "b": 6.89, "c": 6.05}, "sites": [["Ni", "8c", 0.0113, 0.1039, 0.1944], ["P", "8c", 0.1764, 0.1138, 0.5571]]}}, "notes_on_the_results": {"notes": ["Through its 6 P, Ni shares faces with 2 Ni, edges with 6 Ni, and corners with 12 Ni (Ni–P–Ni 109 to 136°).", "The NiP₂ in the mixture lies 20 meV per atom below a measured form, which is in space group C2/c (COD 1526196).", "Another structure of this formula, one from the Materials Project in space group Cmc2_1, lies 7 meV per atom above the crystal.", "The relaxed crystal is itself among the listed phases, one from the Materials Project, and the Materials Project or the COD lists a sample in its space group.", "No lower state came from starting with parallel spins.", "It has no gap, as the valence and conduction bands overlap, by at least 0.56 eV."]}, "run_times": {"relaxation_and_ground_state": ["r²SCAN single point, 2 runs (16 atoms): 12 s (160 k-points, light settings) and 15 s (48 k-points, spin-polarised) on 4 vCPUs (AMD EPYC).", "r²SCAN single point, 3 runs (16 atoms): from 8 s (160 k-points, spin-polarised, light settings) to 10 s (420 k-points) on 16 vCPUs (AMD EPYC), summing to 27 s.", "r²SCAN relaxation (16 atoms, 200 k-points, 6 steps): 13 s on 16 vCPUs (AMD EPYC).", "r²SCAN single point with band energies, 4 runs (16 atoms, 240 k-points): from 8 s (bands at 38 k-points) to 29 s (bands at 645 k-points) on 16 vCPUs (AMD EPYC), summing to 58 s.", "Together these used 28 vCPU-minutes."]}}